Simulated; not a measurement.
{"material": "amorphous La₀.₆Hf₀.₄O₁.₇ on InAlAs₂", "family": "amorphous insulators on silicon, germanium and other cubic channels", "design": {"channel": "InAlAs2", "host": "La", "guest": "Hf", "share": 0.4, "nitrogen": 0}, "what": "one cell of amorphous La₀.₆Hf₀.₄O₁.₇", "formula": "Hf15La22O63", "method": "Quenched from the melt with the learned potential PET-MAD, which also gave the vibrations, and relaxed with its cell in r²SCAN (our DFT code). The gap with vibrations is from one snapshot, so its difference from the gap at rest is noisy. A gap is at Γ. It passes over one filled level for every 20 anions, and up to as many empty ones that are spread over fewer than ten atoms. The optical permittivity is from r²SCAN in VASP.", "check_against_measurements": {"summary": "This method failed its check, against internal photoemission from one group on 12 channels and photoemission from seven groups on silicon. Between channels, a change in the insulator's conduction edge over the channel's valence edge was 0.68 eV off (root mean square), where 0.5 was allowed and predicting no change gives 0.70. A change of insulator was 0.69 eV off for electrons, against 0.64, and 0.87 for holes, against 0.92. Without silica, both were about twice as far off as predicting no change. Against internal photoemission, the conduction edges of insulators other than silica lay 0.5 eV too low on silicon, on average, and 0.5 eV too high on germanium. Barriers for holes were 0.7 eV too high on average, and Al₂O₃'s and HfO₂'s on silicon 0.9 to 2.3 eV too high. Nine of the alloy channels weren't compared, SiGe among them. The channel's gap, which the barrier for electrons subtracts, is unchecked, as are the density, the permittivity and the bonds.", "properties": {}}, "caveats": ["By our own rule, a cell is partly crystallised if its cations' strongest Bragg peak is over half a perfect crystal's. Glassy ones have 0.15 to 0.4 of it, and some lie between.", "The hybrid's gaps of these glasses can miss those of real films by about 2 eV either way. Silica's is 9.9 eV against a measured 8.9 (Afanas'ev and Stesmans, 2000)."], "quench_ps": 13.8, "partly_crystallised": false, "density_g_cm3": 7.178, "optical_permittivity_zz": 4.15, "gap_ev": {"r2scan": 4.139, "hse06": 5.164, "dielectric_dependent_pbe0": 5.83, "dielectric_dependent_pbe0_with_vibrations": 5.612}, "cations": {"Hf": {"anions_around": 5.8, "median_bond_angstrom": 2.079}, "La": {"anions_around": 6.773, "median_bond_angstrom": 2.474}}, "largest_force_left_ev_angstrom": 0.027, "structure_from_learned_potential": {"lattice_angstrom": [[11.596, 0.0, 0.0], [0.0, 11.596, 0.0], [0.0, 0.0, 11.596]], "sites_fractional": [["O", 0.4501, 0.5046, 0.7293], ["Hf", 0.9983, 0.1065, 0.3179], ["La", 0.5277, 0.932, 0.5362], ["Hf", 0.0263, 0.486, 0.1454], ["O", 0.8853, 0.5093, 0.2608], ["O", 0.988, 0.427, 0.7893], ["O", 0.3741, 0.148, 0.1637], ["Hf", 0.8914, 0.9057, 0.4933], ["Hf", 0.0038, 0.9766, 0.7258], ["La", 0.7607, 0.169, 0.4893], ["O", 0.7274, 0.8375, 0.5527], ["O", 0.1297, 0.7042, 0.3936], ["Hf", 0.9658, 0.0246, 0.0015], ["La", 0.6643, 0.8297, 0.1454], ["O", 0.9693, 0.2263, 0.4541], ["O", 0.4322, 0.0728, 0.8847], ["O", 0.8867, 0.9799, 0.8507], ["O", 0.3255, 0.8592, 0.9715], ["La", 0.667, 0.4346, 0.6571], ["O", 0.0806, 0.6442, 0.1228], ["La", 0.5, 0.5646, 0.9327], ["Hf", 0.955, 0.6961, 0.9751], ["O", 0.0805, 0.1284, 0.7158], ["O", 0.9064, 0.5216, 0.0214], ["O", 0.6583, 0.702, 0.3184], ["La", 0.9884, 0.6117, 0.6796], ["O", 0.2775, 0.2339, 0.567], ["La", 0.4669, 0.6289, 0.3454], ["O", 0.2984, 0.5383, 0.2569], ["La", 0.0218, 0.8037, 0.2477], ["O", 0.5816, 0.6395, 0.5585], ["O", 0.991, 0.4645, 0.5101], ["La", 0.8232, 0.3762, 0.8971], ["O", 0.1133, 0.0814, 0.9579], ["O", 0.6064, 0.9309, 0.7829], ["O", 0.1345, 0.3902, 0.0531], ["O", 0.415, 0.3786, 0.0057], ["Hf", 0.4107, 0.6493, 0.6295], ["O", 0.2166, 0.8579, 0.211], ["O", 0.3716, 0.5167, 0.5107], ["O", 0.3975, 0.7659, 0.4928], ["La", 0.2017, 0.842, 0.5197], ["La", 0.2249, 0.7633, 0.8328], ["O", 0.3404, 0.9995, 0.5597], ["O", 0.5032, 0.9439, 0.0861], ["O", 0.8093, 0.2769, 0.6835], ["Hf", 0.363, 0.3729, 0.6299], ["O", 0.0822, 0.6286, 0.8655], ["O", 0.8751, 0.7145, 0.8258], ["Hf", 0.7554, 0.2016, 0.1357], ["O", 0.8393, 0.0249, 0.3801], ["O", 0.4956, 0.6591, 0.1345], ["La", 0.7254, 0.5471, 0.1583], ["O", 0.4012, 0.3046, 0.3452], ["O", 0.1993, 0.4336, 0.6615], ["O", 0.7076, 0.0286, 0.1617], ["O", 0.6191, 0.2815, 0.8308], ["O", 0.8535, 0.1692, 0.9942], ["O", 0.5867, 0.1878, 0.0548], ["Hf", 0.9182, 0.382, 0.3763], ["O", 0.3055, 0.6002, 0.9427], ["O", 0.3594, 0.2865, 0.7879], ["O", 0.0494, 0.9583, 0.4151], ["O", 0.1729, 0.922, 0.7264], ["O", 0.4915, 0.0145, 0.3494], ["La", 0.282, 0.0986, 0.7285], ["La", 0.2438, 0.0116, 0.0947], ["La", 0.0268, 0.2993, 0.6392], ["La", 0.1811, 0.5248, 0.4349], ["O", 0.7485, 0.3729, 0.439], ["Hf", 0.4878, 0.898, 0.9119], ["La", 0.1931, 0.4476, 0.8691], ["O", 0.7357, 0.3673, 0.0826], ["Hf", 0.5653, 0.3392, 0.3777], ["O", 0.6837, 0.5335, 0.8392], ["Hf", 0.533, 0.0811, 0.1916], ["O", 0.0318, 0.851, 0.9964], ["O", 0.8809, 0.7577, 0.402], ["Hf", 0.7366, 0.6869, 0.4741], ["O", 0.4409, 0.757, 0.7726], ["O", 0.0829, 0.4066, 0.2932], ["La", 0.2976, 0.3475, 0.1755], ["O", 0.8366, 0.7342, 0.1045], ["O", 0.9945, 0.8315, 0.62], ["O", 0.6231, 0.0907, 0.5995], ["O", 0.5277, 0.3356, 0.5501], ["O", 0.8733, 0.0319, 0.6206], ["O", 0.8012, 0.5984, 0.6104], ["La", 0.7199, 0.0981, 0.7747], ["O", 0.5805, 0.4772, 0.2883], ["O", 0.9852, 0.0066, 0.1735], ["O", 0.2343, 0.6792, 0.6442], ["La", 0.6952, 0.7424, 0.7662], ["La", 0.2927, 0.6947, 0.1234], ["Hf", 0.4837, 0.2413, 0.9225], ["O", 0.8872, 0.2395, 0.2491], ["O", 0.6047, 0.7703, 0.9524], ["O", 0.6348, 0.2093, 0.2886], ["O", 0.1604, 0.1459, 0.277], ["La", 0.3169, 0.13, 0.4003]]}, "structure_after_r2scan": {"lattice_angstrom": [[11.481, -0.052, 0.153], [-0.052, 11.738, -0.335], [0.153, -0.335, 11.583]], "sites_fractional": [["O", 0.4506, 0.5094, 0.7278], ["Hf", 0.9917, 0.1063, 0.3143], ["La", 0.5352, 0.9275, 0.4941], ["Hf", 0.0248, 0.4846, 0.1482], ["O", 0.8826, 0.5056, 0.2669], ["O", 0.9927, 0.4219, 0.788], ["O", 0.357, 0.1589, 0.0984], ["Hf", 0.9038, 0.9239, 0.5146], ["Hf", 0.0204, 0.9957, 0.7573], ["La", 0.7603, 0.1764, 0.5105], ["O", 0.7368, 0.8503, 0.5747], ["O", 0.1413, 0.7099, 0.3858], ["Hf", 0.9113, 0.9913, 0.0073], ["La", 0.6492, 0.8356, 0.1532], ["O", 0.9699, 0.2308, 0.4505], ["O", 0.4309, 0.0721, 0.8742], ["O", 0.8603, 0.9431, 0.8456], ["O", 0.3184, 0.8659, 0.9843], ["La", 0.6668, 0.456, 0.6487], ["O", 0.0802, 0.6408, 0.1311], ["La", 0.5032, 0.5737, 0.9309], ["Hf", 0.9532, 0.6813, 0.9849], ["O", 0.1044, 0.1392, 0.7214], ["O", 0.9062, 0.5128, 0.0269], ["O", 0.64, 0.7528, 0.3521], ["La", 0.9949, 0.5961, 0.69], ["O", 0.282, 0.2355, 0.5548], ["La", 0.474, 0.6229, 0.351], ["O", 0.3047, 0.5371, 0.2595], ["La", 0.0189, 0.8089, 0.2537], ["O", 0.5848, 0.6405, 0.5638], ["O", 0.9949, 0.4619, 0.5115], ["La", 0.8194, 0.3661, 0.8878], ["O", 0.0608, 0.0438, 0.9292], ["O", 0.6083, 0.9318, 0.7981], ["O", 0.1331, 0.3874, 0.0501], ["O", 0.4084, 0.3862, 0.0076], ["Hf", 0.4118, 0.6525, 0.6327], ["O", 0.2082, 0.8722, 0.2086], ["O", 0.3729, 0.511, 0.51], ["O", 0.3995, 0.7614, 0.4986], ["La", 0.1999, 0.8415, 0.5301], ["La", 0.2206, 0.7662, 0.8415], ["O", 0.3433, 0.9931, 0.5414], ["O", 0.5149, 0.9625, 0.0823], ["O", 0.8025, 0.2956, 0.6793], ["Hf", 0.3656, 0.374, 0.627], ["O", 0.0884, 0.621, 0.8747], ["O", 0.8793, 0.6917, 0.8365], ["Hf", 0.7591, 0.1958, 0.1241], ["O", 0.8412, 0.0267, 0.393], ["O", 0.5076, 0.6657, 0.1486], ["La", 0.7277, 0.5396, 0.1547], ["O", 0.4254, 0.2558, 0.3038], ["O", 0.2028, 0.4329, 0.6642], ["O", 0.7636, 0.0105, 0.1113], ["O", 0.6159, 0.2706, 0.8433], ["O", 0.8454, 0.1627, 0.9685], ["O", 0.5909, 0.1834, 0.0534], ["Hf", 0.9212, 0.3789, 0.375], ["O", 0.3069, 0.6117, 0.9548], ["O", 0.3641, 0.2896, 0.7845], ["O", 0.0579, 0.9711, 0.4211], ["O", 0.1877, 0.9303, 0.7398], ["O", 0.4755, 0.0129, 0.3229], ["La", 0.3045, 0.0984, 0.7159], ["La", 0.1973, 0.0144, 0.0817], ["La", 0.0396, 0.2933, 0.6346], ["La", 0.1823, 0.5347, 0.4365], ["O", 0.7493, 0.3631, 0.4328], ["Hf", 0.4817, 0.9031, 0.9182], ["La", 0.2042, 0.4489, 0.8747], ["O", 0.7424, 0.3587, 0.0836], ["Hf", 0.5764, 0.3276, 0.3682], ["O", 0.6843, 0.5237, 0.8415], ["Hf", 0.4994, 0.1121, 0.1822], ["O", 0.0191, 0.8376, 0.0097], ["O", 0.8895, 0.772, 0.4149], ["Hf", 0.7434, 0.7059, 0.4837], ["O", 0.4308, 0.7587, 0.7778], ["O", 0.087, 0.4084, 0.2902], ["La", 0.2861, 0.3446, 0.1761], ["O", 0.821, 0.7249, 0.1097], ["O", 0.0037, 0.8531, 0.635], ["O", 0.6158, 0.0774, 0.5968], ["O", 0.5292, 0.3321, 0.5367], ["O", 0.8885, 0.0555, 0.6418], ["O", 0.8062, 0.6117, 0.6091], ["La", 0.7115, 0.0921, 0.7832], ["O", 0.5904, 0.4713, 0.2959], ["O", 0.9953, 0.0036, 0.1693], ["O", 0.228, 0.6766, 0.6443], ["La", 0.7149, 0.7655, 0.7779], ["La", 0.2931, 0.7037, 0.1391], ["Hf", 0.4731, 0.2397, 0.9302], ["O", 0.8934, 0.2342, 0.2407], ["O", 0.5945, 0.7719, 0.9544], ["O", 0.6456, 0.1913, 0.2765], ["O", 0.1569, 0.1514, 0.2657], ["La", 0.2985, 0.1127, 0.396]]}, "run_times": ["r²SCAN and HSE06 on the channel's crystal in our DFT code (8 atoms): 322 s on 16 vCPUs (Intel Xeon).", "melt, quench and vibrations of the glass with PET-MAD, 6 runs (100 atoms): 1,805 to 3,463 s each on 4 vCPUs (AMD EPYC).", "r²SCAN relaxation of the glass in our DFT code, 6 runs (100 atoms): 272 to 474 s each on 16 vCPUs (AMD EPYC, Intel Xeon).", "levels of the glass in our DFT code, once with HSE06 and twice with dielectric-dependent PBE0, 6 runs (100 atoms): 453 to 999 s each on 16 vCPUs (AMD EPYC, Intel Xeon).", "melt and quench of the insulator on the channel with PET-MAD, 10 runs (235 atoms): 519 to 1,931 s each on 16 vCPUs (AMD EPYC, Intel Xeon).", "r²SCAN relaxation of the stack in our DFT code, 10 runs (235 atoms): 306 to 987 s each on 16 vCPUs (AMD EPYC, Intel Xeon)."]}